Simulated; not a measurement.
{"formula": "Pd16S7", "space_group": "I-43m", "property": "Raman spectrum", "method": {"name": "harmonic modes at Γ, from force constants by perturbation theory in r²SCAN", "program": "The DFT code, with our own scripts for the modes and their symmetries", "known_error": "In our tests on 8 metals, half of 23 measured Raman lines were met within 2.1%, but three were 13 to 15% off."}, "notes": ["Only a few kinds of bond are examined in naming a mode's motion, so it may also stretch others.", "The lines' areas aren't calculated.", "The k-points can move a metal's low modes far: in our tests a denser mesh raised one by half in one metal, and made a large imaginary one real in another."], "caution": "Some of these results are doubtful; see the notes after them.", "structure": {"cell": {"a": 8.986}, "sites": [["Pd", "8c", 0.1159, 0.1159, 0.1159], ["Pd", "24g", 0.1692, 0.1692, 0.4175], ["S", "6b", 0, 0.5, 0.5], ["S", "8c", 0.3438, 0.3438, 0.3438]], "relaxed_in": "r²SCAN", "starting_structure": "a measured one from the Crystallography Open Database"}, "values": {"lines_allowed_by_symmetry": 19, "strongest_line_cm-1": null, "strongest_line_percent_of_area": null, "strongest_line_efficiency_1e-9_per_cm_per_sr": null, "total_efficiency_1e-9_per_cm_per_sr": null, "lines": [{"frequency_cm-1": 71, "symmetry": "T2", "kinetic_energy_and_motion": "Pd 80%, S 20%"}, {"frequency_cm-1": 77, "symmetry": "E", "kinetic_energy_and_motion": "Pd 100%"}, {"frequency_cm-1": 89, "symmetry": "T2", "kinetic_energy_and_motion": "Pd 97%"}, {"frequency_cm-1": 99, "symmetry": "A1", "kinetic_energy_and_motion": "Pd 98%"}, {"frequency_cm-1": 111, "symmetry": "T2", "kinetic_energy_and_motion": "Pd 87%"}, {"frequency_cm-1": 116, "symmetry": "T2", "kinetic_energy_and_motion": "Pd 95%"}, {"frequency_cm-1": 130, "symmetry": "E", "kinetic_energy_and_motion": "Pd 88%"}, {"frequency_cm-1": 144, "symmetry": "E", "kinetic_energy_and_motion": "Pd 99%"}, {"frequency_cm-1": 158, "symmetry": "T2", "kinetic_energy_and_motion": "Pd 98%"}, {"frequency_cm-1": 159, "symmetry": "A1", "kinetic_energy_and_motion": "Pd 100%"}, {"frequency_cm-1": 162, "symmetry": "A1", "kinetic_energy_and_motion": "Pd 93%"}, {"frequency_cm-1": 169, "symmetry": "T2", "kinetic_energy_and_motion": "Pd 98%"}, {"frequency_cm-1": 190, "symmetry": "E", "kinetic_energy_and_motion": "Pd 100%"}, {"frequency_cm-1": 275, "symmetry": "T2", "kinetic_energy_and_motion": "S 75%, Pd 25%"}, {"frequency_cm-1": 293, "symmetry": "T2", "kinetic_energy_and_motion": "S 87%; stretches Pd–S"}, {"frequency_cm-1": 294, "symmetry": "E", "kinetic_energy_and_motion": "S 86%; stretches Pd–S"}, {"frequency_cm-1": 314, "symmetry": "T2", "kinetic_energy_and_motion": "S 92%; stretches Pd–S"}, {"frequency_cm-1": 330, "symmetry": "A1", "kinetic_energy_and_motion": "S 91%; stretches Pd–S"}, {"frequency_cm-1": 370, "symmetry": "T2", "kinetic_energy_and_motion": "S 89%; stretches Pd–S"}], "optical_modes_by_where_symmetry_allows_them": {"Raman": "4A1 + 5E", "Raman and infrared": "10T2", "neither Raman nor infrared": "A2 + 7T1"}}, "ground_state": {"method": "r²SCAN", "program": "dft", "energy_above_hull_meV_per_atom": 0, "magnetic_order": "none"}, "notes_on_the_results": {"notes": ["In r²SCAN the crystal has no gap, so any laser would be in resonance.", "A separate calculation of its harmonic spectrum, by frozen waves, found no imaginary mode at its own wavevectors."]}, "run_times": {"this_property": ["r²SCAN DFPT Γ-point phonons with their ground state (23 atoms, 7×7×7 k-mesh): 1.9 h on 16 vCPUs (AMD EPYC)."]}}